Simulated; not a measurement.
{"formula": "CrTe", "space_group": "P6_3/mmc", "property": "surface energy and work function", "of": {"face": "(0 0 0 1)", "termination": "half a plane of Te, with Cr at 1.61 Å beneath it as cut"}, "method": {"name": "r²SCAN on a slab", "program": "dft", "known_error": "In our r²SCAN tests on four faces of Fe and Ni, work functions were 0.25 to 1.0 eV too low, and Fe's mean surface energy matched measurement; other magnets' are untested."}, "notes": ["The slab was started in the crystal's magnetic order, and no other was tried at the face.", "The surface stress is rough: in our test on one face of a metal, it went from 0.8 to 1.9 N/m with the mesh and the thickness.", "The moments are sizes, for each element's outermost atoms, however deep those lie. Each is within a sphere whose radius is about 0.4 of its atom's shortest bond, so a change in that bond at the face changes the value by that alone.", "The cut leaves half of one plane on each side, and a face that ends in a whole plane can have very different values.", "The cut breaks 20.3 Cr–Te (2.88 Å) and 6.8 Cr–Cr (3.22 Å) bonds per nm², for the two new faces together.", "The slab is bare and stoichiometric. A learned potential (PET-OMat) chose its cut and starting positions, from which r²SCAN relaxed it. A reconstruction may have been missed, and no other thickness was tried.", "The values leave out spin–orbit coupling.", "The remaining notes are on the crystal's structure and ground state.", "r²SCAN can give a metal moments that are too large, or that the real one lacks, and can choose the wrong order.", "r²SCAN's large moments on Cr made several metals' volumes over 5% too large in our tests.", "r²SCAN puts the magnetic metals Cr, Fe and Co too low in energy beside many of their compounds, so this crystal's energy above the hull may be too high."], "structure": {"cell": {"a": 4.127, "c": 6.44}, "sites": [["Cr", "2a", 0, 0, 0], ["Te", "2c", "1/3", "2/3", 0.25]], "relaxed_in": "r²SCAN", "starting_structure": "a calculated one from the Materials Project", "slab": {"atoms": 16, "thickness_A": 12.9, "surface_cell": {"a": 4.13, "b": 7.15, "gamma": 90.0}}}, "values": {"surface_energy_J_per_m2": 0.61, "work_function_eV": 4.89, "tensile_surface_stress_averaged_over_directions_N_per_m": 0.5, "outer_atoms_move_out_from_slab_middle_A": {"Te": -0.1}, "moment_within_spheres_of_topmost_atoms_μB": {"Cr": 3.75}, "their_moment_within_spheres_in_the_crystal_μB": {"Cr": 3.86}}, "ground_state": {"method": "r²SCAN", "program": "dft", "energy_above_hull_meV_per_atom": 29, "magnetic_order": "ferromagnetic"}, "notes_on_the_results": {"notes": ["The remaining notes are on the crystal's structure and ground state.", "The crystal's relaxation began in space group Pnma with 8 atoms in the primitive cell, and ended within 0.03 Å of the higher symmetry of space group P6_3/mmc."]}, "run_times": {"this_property": ["The learned potential PET-OMat, first guess at the structure, which DFT may not use (8 atoms): 7 s on 4 vCPUs (Intel Xeon).", "The learned potential PET-OMat, screening and relaxations of candidate slabs, 3 runs (at most 96 atoms): from 28 s (1 face) to 3.2 min (13 faces) on 16 vCPUs (AMD EPYC), summing to 4.4 min.", "r²SCAN relaxation in a fixed cell, 3 runs (spin-polarised, cell with vacuum, 4 steps): from 20 s (16 atoms, 54 k-points) to 72 s (24 atoms, 36 k-points) on 16 vCPUs, summing to 2.1 min.", "r²SCAN single point, 6 runs (spin-polarised): from 34 s (8 atoms, 1,176 k-points) to 2.4 min (24 atoms, 84 k-points, cell with vacuum) on 16 vCPUs, summing to 7.3 min.", "Together these used 3.7 vCPU-hours.", "These runs were for 3 cuts of its faces together."]}}